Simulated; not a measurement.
{"material": "amorphous Si₃N₄ on monolayer WS₂", "family": "amorphous insulators on monolayer channels", "design": {"channel": "WS2", "host": "Si", "guest": "Si", "share": 0.3, "nitrogen": 1}, "what": "one periodic stack of amorphous Si₃N₄ and monolayer WS₂, with two interfaces", "formula": "W12H8N88S24Si64", "method": "A stack is periodic, with one perfect trigonal prismatic sheet of 12 formula units between the two faces of a film of the insulator. The film was melted and quenched alone by the learned potential PET-MAD, with every mass set to 25 u, and four hydrogens on each face, which extra anions balance (two H₂O in an oxide). Restraints kept it within 21 Å, the anions apart, and each hydrogen on an anion near its face. That potential, with D3's dispersion, laid the sheet on the film and set the stack's height. Then r²SCAN+rVV10 relaxed its atoms for up to about eight steps at Γ, and r²SCAN at one other k-point lined up the sheet and the film's middle by the potentials at their atoms. The insulator's edges are medians over 4 cells of the glass alone, which PET-MAD quenched and r²SCAN relaxed. They are from PBE0 with 1/ε∞ of exact exchange, in one snapshot of PET-MAD's zero-point and 300 K vibrations. The sheet is cut from the 2H crystal, as r²SCAN+rVV10 relaxes that. Its edges are the free sheet's in HSE06, each moved as spin–orbit coupling moves r²SCAN's. The code is our DFT code, but for the crystal, the spin–orbit shifts and the glass's ε∞, which are VASP's.", "check_against_measurements": {"summary": "This method failed its check, against 20 barriers for holes by photoemission on MoS₂ and WS₂ of one or more layers. A change of insulator was 1.31 eV off (root mean square), where 0.5 was allowed and predicting no change gives 1.28. The values were 1.0 eV off, and the worst, one each of TiO₂ and ZnO, 2.5 eV. Three changes of channel on silica were 0.95 eV off, against 0.57. Six conduction edges by internal photoemission were from 0.4 eV too low to 1.4 eV too high. These figures are from before hydrogen was tethered to the anions in the melt. The channel's gap, which the barrier for electrons subtracts, is unchecked, as are the density, the permittivity and the bonds.", "properties": {}}, "caveats": ["The barriers rest on the dipoles of the film's faces, which the potential and the assumed amount of hydrogen set, and the standard errors leave that out. The potential feels no long-range field, and nothing keeps a film unpolarised. So a stack's barriers are for the film's middle, between faces whose own can differ by 2 eV. An insulator that is grown on a sheet may meet it quite differently, and its screening of the sheet's gap isn't included.", "A stack has a gap if r²SCAN gives it over 0.3 eV at its one k-point. The others are averaged in, and the mean is unsound if they are the majority.", "By our own rule, a cell is partly crystallised if its cations' strongest Bragg peak is over half a perfect crystal's. Glassy ones have 0.15 to 0.4 of it, and some lie between.", "The hybrid's gaps of these glasses can miss those of real films by about 2 eV either way. Silica's is 9.9 eV against a measured 8.9 (Afanas'ev and Stesmans, 2000).", "The quick quench leaves defects in some films, such as molecules of water, or silicon with under four anions."], "this_stack": {"electron_barrier_ev": 2.742, "hole_barrier_ev": -0.177, "r2scan_gap_at_one_k_point_ev": 0.88}, "mean_of_all_stacks": {"electron_barrier_ev": 1.307, "hole_barrier_ev": 1.258, "percent_with_a_gap": 62.5}, "partly_crystallised": false, "strongest_bragg_peak_of_the_cations": 0.197, "closest_pair_across_without_hydrogen": {"atoms": "S–N", "angstrom": 3.05}, "hydrogens_on_no_anion": 0, "oxygens_with_two_or_more_hydrogens": 0, "silicons_with_under_four_anions": 5, "quench_ps": 13.8, "structure_from_learned_potential": {"lattice_angstrom": [[10.97, 0.0, 0.0], [-5.485, 9.5, 0.0], [0.0, 0.0, 27.121]], "sites_fractional": [["W", 0.1602, 0.6442, 0.0603], ["S", 0.8285, 0.3101, 0.0031], ["S", 0.8261, 0.3112, 0.1182], ["W", 0.3275, 0.9783, 0.0597], ["S", 0.9942, 0.6444, 0.0023], ["S", 0.9936, 0.6454, 0.1177], ["W", 0.1612, 0.1454, 0.0599], ["S", 0.8274, 0.8119, 0.0018], ["S", 0.8274, 0.8117, 0.1173], ["W", 0.3274, 0.4788, 0.0603], ["S", 0.9946, 0.1467, 0.0025], ["S", 0.9945, 0.1447, 0.1179], ["W", 0.493, 0.8106, 0.0599], ["S", 0.1603, 0.4777, 0.0032], ["S", 0.1611, 0.4789, 0.1185], ["W", 0.4937, 0.3114, 0.0592], ["S", 0.1607, 0.9786, 0.002], ["S", 0.1609, 0.9784, 0.1174], ["W", 0.6607, 0.6454, 0.0597], ["S", 0.3269, 0.3125, 0.002], ["S", 0.3282, 0.312, 0.1176], ["W", 0.8284, 0.9784, 0.0596], ["S", 0.4939, 0.645, 0.0024], ["S", 0.4946, 0.6456, 0.1179], ["W", 0.6603, 0.1448, 0.0598], ["S", 0.3263, 0.8104, 0.0023], ["S", 0.3261, 0.8117, 0.1174], ["W", 0.8273, 0.4776, 0.0602], ["S", 0.4943, 0.1442, 0.0016], ["S", 0.4935, 0.1459, 0.1169], ["W", 0.9939, 0.8117, 0.0597], ["S", 0.6612, 0.4786, 0.002], ["S", 0.6595, 0.4775, 0.1169], ["W", 0.9943, 0.3119, 0.0609], ["S", 0.6597, 0.977, 0.0025], ["S", 0.6624, 0.9782, 0.1164], ["N", 0.1269, 0.636, 0.5984], ["N", 0.3163, 0.7771, 0.6716], ["N", 0.9778, 0.1862, 0.8145], ["Si", 0.6082, 0.7223, 0.6711], ["N", 0.4895, 0.5364, 0.6616], ["N", 0.749, 0.3564, 0.7179], ["Si", 0.8877, 0.6009, 0.3661], ["N", 0.0294, 0.3495, 0.8898], ["N", 0.4667, 0.845, 0.2997], ["Si", 0.8139, 0.7183, 0.2718], ["Si", 0.1875, 0.8055, 0.697], ["N", 0.0585, 0.7972, 0.6572], ["Si", 0.1189, 0.1863, 0.6002], ["N", 0.9047, 0.9801, 0.3993], ["Si", 0.5913, 0.9186, 0.5784], ["Si", 0.1395, 0.9306, 0.2682], ["Si", 0.5661, 0.7668, 0.3201], ["N", 0.4867, 0.9327, 0.8862], ["N", 0.2885, 0.7751, 0.4782], ["N", 0.5747, 0.7841, 0.3834], ["N", 0.9379, 0.1652, 0.4765], ["N", 0.1985, 0.7868, 0.3597], ["Si", 0.285, 0.5679, 0.2817], ["N", 0.791, 0.5785, 0.314], ["Si", 0.4147, 0.752, 0.8674], ["N", 0.9909, 0.943, 0.4896], ["N", 0.6247, 0.4233, 0.8183], ["N", 0.2348, 0.9839, 0.4169], ["N", 0.1522, 0.855, 0.5534], ["N", 0.1051, 0.9971, 0.7827], ["Si", 0.655, 0.4431, 0.2739], ["Si", 0.1965, 0.905, 0.7805], ["N", 0.1269, 0.7248, 0.7589], ["Si", 0.6971, 0.3678, 0.6537], ["Si", 0.6203, 0.1317, 0.2375], ["N", 0.8986, 0.7316, 0.5693], ["Si", 0.6622, 0.9754, 0.8669], ["Si", 0.3105, 0.7243, 0.6108], ["N", 0.4967, 0.2075, 0.768], ["N", 0.7415, 0.0787, 0.3584], ["Si", 0.5487, 0.8337, 0.7844], ["N", 0.452, 0.6317, 0.4764], ["N", 0.452, 0.2278, 0.42], ["N", 0.7735, 0.1529, 0.251], ["N", 0.967, 0.3587, 0.562], ["Si", 0.3506, 0.8963, 0.3239], ["N", 0.3704, 0.7635, 0.8059], ["N", 0.2793, 0.2607, 0.8194], ["N", 0.1206, 0.2512, 0.7313], ["Si", 0.7195, 0.1895, 0.6971], ["N", 0.4143, 0.081, 0.3263], ["N", 0.7583, 0.8269, 0.3037], ["Si", 0.7406, 0.6359, 0.6015], ["Si", 0.1939, 0.6385, 0.7924], ["N", 0.2986, 0.3187, 0.6148], ["N", 0.4441, 0.9391, 0.3937], ["N", 0.7868, 0.3023, 0.8177], ["N", 0.4972, 0.9757, 0.2112], ["Si", 0.0443, 0.7294, 0.5966], ["Si", 0.4198, 0.1966, 0.282], ["Si", 0.957, 0.8875, 0.6507], ["Si", 0.8581, 0.2257, 0.5999], ["Si", 0.1424, 0.1018, 0.7291], ["Si", 0.2865, 0.6136, 0.4714], ["N", 0.0373, 0.0009, 0.5987], ["N", 0.7047, 0.0374, 0.4468], ["N", 0.8366, 0.1564, 0.7263], ["Si", 0.2806, 0.7822, 0.4147], ["N", 0.5794, 0.5959, 0.5666], ["N", 0.0753, 0.5806, 0.8483], ["N", 0.4938, 0.3687, 0.3021], ["Si", 0.1462, 0.3064, 0.7891], ["N", 0.4951, 0.2042, 0.8704], ["Si", 0.6671, 0.3349, 0.8619], ["N", 0.2519, 0.9684, 0.8442], ["N", 0.3044, 0.5693, 0.5918], ["N", 0.7609, 0.5067, 0.621], ["Si", 0.0824, 0.474, 0.3783], ["Si", 0.0214, 0.8957, 0.5475], ["N", 0.0183, 0.2914, 0.3907], ["Si", 0.4043, 0.0785, 0.3883], ["Si", 0.4464, 0.2798, 0.8143], ["N", 0.4423, 0.591, 0.3054], ["N", 0.7083, 0.7171, 0.46], ["Si", 0.8207, 0.1214, 0.3035], ["N", 0.5862, 0.7889, 0.8487], ["N", 0.0604, 0.9269, 0.3259], ["N", 0.2374, 0.6011, 0.4097], ["N", 0.9908, 0.0088, 0.6958], ["N", 0.1467, 0.447, 0.3167], ["Si", 0.3119, 0.8981, 0.5265], ["Si", 0.4145, 0.5042, 0.6024], ["N", 0.3173, 0.6108, 0.8998], ["N", 0.9443, 0.4959, 0.3778], ["Si", 0.4134, 0.0284, 0.8691], ["Si", 0.8211, 0.1554, 0.7889], ["Si", 0.1691, 0.0803, 0.8379], ["Si", 0.0765, 0.1253, 0.4868], ["Si", 0.4963, 0.8823, 0.6856], ["Si", 0.1085, 0.8702, 0.3778], ["N", 0.7734, 0.763, 0.6497], ["N", 0.5618, 0.7934, 0.7255], ["N", 0.8013, 0.0752, 0.8986], ["N", 0.5187, 0.2705, 0.6627], ["Si", 0.3535, 0.3109, 0.4114], ["Si", 0.108, 0.2807, 0.3404], ["Si", 0.9659, 0.1648, 0.8784], ["N", 0.1911, 0.4763, 0.803], ["N", 0.4122, 0.8669, 0.5712], ["N", 0.292, 0.6484, 0.2302], ["Si", 0.7541, 0.0321, 0.5056], ["N", 0.3813, 0.0642, 0.5089], ["N", 0.9753, 0.8229, 0.2408], ["N", 0.8055, 0.4228, 0.8992], ["Si", 0.9239, 0.4081, 0.8627], ["N", 0.2557, 0.8681, 0.2681], ["Si", 0.32, 0.1125, 0.4638], ["Si", 0.4251, 0.4477, 0.3366], ["N", 0.5856, 0.2621, 0.2486], ["Si", 0.8708, 0.1275, 0.4123], ["N", 0.1095, 0.218, 0.54], ["N", 0.6991, 0.5809, 0.2341], ["Si", 0.6718, 0.3397, 0.7714], ["N", 0.0725, 0.0889, 0.8862], ["N", 0.1573, 0.4837, 0.5047], ["N", 0.258, 0.1093, 0.2524], ["N", 0.9419, 0.751, 0.4027], ["Si", 0.9228, 0.9605, 0.3359], ["Si", 0.6015, 0.6959, 0.5135], ["N", 0.7324, 0.0933, 0.5621], ["N", 0.7598, 0.2529, 0.6399], ["N", 0.5474, 0.0526, 0.7004], ["N", 0.9801, 0.1282, 0.3093], ["Si", 0.0375, 0.3121, 0.5147], ["Si", 0.1329, 0.5083, 0.5674], ["N", 0.6648, 0.0085, 0.8038], ["Si", 0.8768, 0.8394, 0.4397], ["N", 0.5692, 0.839, 0.6361], ["N", 0.6632, 0.8648, 0.5318], ["Si", 0.3694, 0.8215, 0.2424], ["N", 0.2874, 0.9617, 0.7272], ["N", 0.9862, 0.2053, 0.6338], ["N", 0.3033, 0.1886, 0.704], ["Si", 0.4009, 0.3302, 0.6651], ["Si", 0.4289, 0.131, 0.7092], ["N", 0.2341, 0.2126, 0.457], ["Si", 0.6076, 0.9542, 0.3964], ["Si", 0.9737, 0.1589, 0.6943], ["N", 0.4801, 0.4891, 0.3971], ["Si", 0.179, 0.4966, 0.869], ["Si", 0.5525, 0.6522, 0.4244], ["N", 0.2679, 0.2977, 0.3547], ["H", 0.6545, 0.5794, 0.2014], ["H", 0.221, 0.1665, 0.2354], ["H", 0.9719, 0.7872, 0.2059], ["H", 0.552, 0.9558, 0.185], ["H", 0.8152, 0.4589, 0.934], ["H", 0.0721, 0.6573, 0.8686], ["H", 0.0686, 0.0414, 0.9188], ["H", 0.6236, 0.7235, 0.8572]]}, "structure_after_r2scan": {"lattice_angstrom": [[10.97, 0.0, 0.0], [-5.485, 9.5, 0.0], [0.0, 0.0, 27.121]], "sites_fractional": [["W", 0.1603, 0.6268, 0.0611], ["S", 0.8277, 0.2929, 0.0031], ["S", 0.8255, 0.2935, 0.1188], ["W", 0.327, 0.9606, 0.0605], ["S", 0.9944, 0.6272, 0.0028], ["S", 0.9927, 0.6267, 0.1186], ["W", 0.1604, 0.1277, 0.0608], ["S", 0.8271, 0.7938, 0.0022], ["S", 0.8269, 0.7941, 0.1183], ["W", 0.3267, 0.4607, 0.061], ["S", 0.9943, 0.1288, 0.0032], ["S", 0.9935, 0.1265, 0.1189], ["W", 0.4926, 0.7932, 0.0608], ["S", 0.16, 0.4601, 0.0036], ["S", 0.1604, 0.4607, 0.1194], ["W", 0.4926, 0.2937, 0.0597], ["S", 0.1601, 0.9608, 0.0027], ["S", 0.1604, 0.9604, 0.1185], ["W", 0.6602, 0.6278, 0.0605], ["S", 0.3255, 0.2944, 0.0024], ["S", 0.3275, 0.2938, 0.1186], ["W", 0.8278, 0.9605, 0.0601], ["S", 0.493, 0.6271, 0.0029], ["S", 0.4938, 0.6273, 0.1189], ["W", 0.6596, 0.1272, 0.0603], ["S", 0.3261, 0.7932, 0.0029], ["S", 0.3262, 0.7942, 0.1185], ["W", 0.8266, 0.4599, 0.0605], ["S", 0.4931, 0.1267, 0.002], ["S", 0.4932, 0.1289, 0.1176], ["W", 0.9934, 0.7937, 0.0605], ["S", 0.6598, 0.4614, 0.0026], ["S", 0.6591, 0.4593, 0.1178], ["W", 0.9937, 0.294, 0.0614], ["S", 0.659, 0.959, 0.0029], ["S", 0.6622, 0.9608, 0.1173], ["N", 0.1246, 0.6376, 0.5989], ["N", 0.3162, 0.781, 0.6713], ["N", 0.9788, 0.1924, 0.8147], ["Si", 0.6082, 0.7272, 0.6705], ["N", 0.4871, 0.5403, 0.6617], ["N", 0.7491, 0.361, 0.7177], ["Si", 0.8873, 0.6021, 0.3661], ["N", 0.0306, 0.3545, 0.8905], ["N", 0.4665, 0.8469, 0.2993], ["Si", 0.8148, 0.7211, 0.2719], ["Si", 0.1872, 0.8102, 0.696], ["N", 0.0585, 0.8021, 0.6565], ["Si", 0.118, 0.1897, 0.6001], ["N", 0.9053, 0.9826, 0.3988], ["Si", 0.5896, 0.922, 0.5778], ["Si", 0.14, 0.9341, 0.2683], ["Si", 0.5674, 0.7692, 0.3194], ["N", 0.4886, 0.9379, 0.887], ["N", 0.2907, 0.7796, 0.4771], ["N", 0.5742, 0.7865, 0.3826], ["N", 0.937, 0.1685, 0.4758], ["N", 0.1986, 0.7905, 0.3593], ["Si", 0.2845, 0.5723, 0.2815], ["N", 0.7913, 0.5802, 0.3132], ["Si", 0.4167, 0.757, 0.8678], ["N", 0.9901, 0.947, 0.4893], ["N", 0.6263, 0.4294, 0.818], ["N", 0.2354, 0.9907, 0.4163], ["N", 0.1489, 0.8543, 0.552], ["N", 0.1056, 0.0032, 0.7825], ["Si", 0.6544, 0.4464, 0.2733], ["Si", 0.1955, 0.9106, 0.7795], ["N", 0.1282, 0.7302, 0.7586], ["Si", 0.6966, 0.3721, 0.6533], ["Si", 0.6197, 0.1339, 0.2376], ["N", 0.8967, 0.7358, 0.5693], ["Si", 0.664, 0.9805, 0.8673], ["Si", 0.3083, 0.7275, 0.6103], ["N", 0.4977, 0.2114, 0.7685], ["N", 0.7418, 0.0804, 0.3576], ["Si", 0.5494, 0.8417, 0.7841], ["N", 0.4512, 0.6336, 0.4759], ["N", 0.4523, 0.2321, 0.4203], ["N", 0.7733, 0.155, 0.2505], ["N", 0.9655, 0.3624, 0.5615], ["Si", 0.3532, 0.9018, 0.3244], ["N", 0.3712, 0.7689, 0.8064], ["N", 0.2805, 0.2661, 0.8194], ["N", 0.1187, 0.2563, 0.7311], ["Si", 0.7182, 0.1927, 0.697], ["N", 0.4161, 0.0869, 0.3262], ["N", 0.7586, 0.8284, 0.3034], ["Si", 0.7395, 0.6392, 0.6013], ["Si", 0.1949, 0.6452, 0.7926], ["N", 0.2981, 0.3225, 0.6147], ["N", 0.4432, 0.9421, 0.392], ["N", 0.7894, 0.3081, 0.8184], ["N", 0.5028, 0.9751, 0.21], ["Si", 0.0415, 0.7309, 0.5961], ["Si", 0.4192, 0.2005, 0.2817], ["Si", 0.9569, 0.8914, 0.6501], ["Si", 0.8565, 0.2294, 0.5995], ["Si", 0.1424, 0.1078, 0.7288], ["Si", 0.2859, 0.6163, 0.471], ["N", 0.0367, 0.0046, 0.5983], ["N", 0.704, 0.039, 0.446], ["N", 0.8359, 0.1606, 0.7263], ["Si", 0.2813, 0.7831, 0.4136], ["N", 0.5786, 0.5994, 0.5669], ["N", 0.0769, 0.5875, 0.8493], ["N", 0.4936, 0.3731, 0.3011], ["Si", 0.1473, 0.3127, 0.7887], ["N", 0.4967, 0.211, 0.8711], ["Si", 0.6687, 0.341, 0.8615], ["N", 0.2568, 0.9768, 0.8429], ["N", 0.3026, 0.5724, 0.5914], ["N", 0.7641, 0.5129, 0.6213], ["Si", 0.0811, 0.4748, 0.3779], ["Si", 0.0209, 0.8989, 0.5471], ["N", 0.0179, 0.2927, 0.39], ["Si", 0.4053, 0.0839, 0.3882], ["Si", 0.4476, 0.2852, 0.8143], ["N", 0.4421, 0.5941, 0.3041], ["N", 0.7079, 0.7209, 0.4597], ["Si", 0.8228, 0.1271, 0.303], ["N", 0.5884, 0.7942, 0.8489], ["N", 0.0606, 0.9294, 0.3257], ["N", 0.2355, 0.6023, 0.4093], ["N", 0.9917, 0.0145, 0.6951], ["N", 0.1468, 0.4498, 0.3162], ["Si", 0.3102, 0.9009, 0.5259], ["Si", 0.4135, 0.5081, 0.6019], ["N", 0.319, 0.6161, 0.9008], ["N", 0.9426, 0.4957, 0.3769], ["Si", 0.4166, 0.0348, 0.8689], ["Si", 0.8223, 0.1617, 0.7888], ["Si", 0.1716, 0.0862, 0.8374], ["Si", 0.076, 0.1292, 0.4864], ["Si", 0.4955, 0.8865, 0.6853], ["Si", 0.1091, 0.8737, 0.378], ["N", 0.7728, 0.7661, 0.65], ["N", 0.5625, 0.7988, 0.7255], ["N", 0.804, 0.0778, 0.8994], ["N", 0.5183, 0.2761, 0.6633], ["Si", 0.3537, 0.3149, 0.4112], ["Si", 0.1085, 0.283, 0.3398], ["Si", 0.9677, 0.1702, 0.8782], ["N", 0.1912, 0.4822, 0.8036], ["N", 0.4106, 0.8697, 0.5709], ["N", 0.2927, 0.6523, 0.2294], ["Si", 0.7533, 0.035, 0.505], ["N", 0.3789, 0.0677, 0.5091], ["N", 0.976, 0.8248, 0.2405], ["N", 0.8064, 0.4275, 0.8994], ["Si", 0.9255, 0.4137, 0.863], ["N", 0.2591, 0.8748, 0.2676], ["Si", 0.3194, 0.1171, 0.4638], ["Si", 0.4247, 0.4515, 0.3361], ["N", 0.5844, 0.2644, 0.2476], ["Si", 0.8708, 0.1288, 0.4117], ["N", 0.1071, 0.2208, 0.5399], ["N", 0.6991, 0.585, 0.2335], ["Si", 0.6717, 0.3444, 0.771], ["N", 0.0755, 0.0948, 0.8862], ["N", 0.1557, 0.4874, 0.5043], ["N", 0.2571, 0.1128, 0.2519], ["N", 0.9417, 0.7528, 0.4025], ["Si", 0.9228, 0.9626, 0.3355], ["Si", 0.6005, 0.6982, 0.5132], ["N", 0.7327, 0.0963, 0.5618], ["N", 0.7578, 0.256, 0.6397], ["N", 0.546, 0.0561, 0.7011], ["N", 0.9806, 0.1309, 0.3085], ["Si", 0.036, 0.3154, 0.5144], ["Si", 0.1313, 0.5116, 0.567], ["N", 0.6661, 0.0157, 0.8045], ["Si", 0.8771, 0.8426, 0.4394], ["N", 0.5711, 0.8457, 0.6361], ["N", 0.6607, 0.8673, 0.5312], ["Si", 0.3701, 0.8249, 0.2425], ["N", 0.2858, 0.9676, 0.726], ["N", 0.9848, 0.2096, 0.6334], ["N", 0.3065, 0.1997, 0.7063], ["Si", 0.4005, 0.336, 0.6652], ["Si", 0.4293, 0.1376, 0.7093], ["N", 0.2341, 0.2185, 0.4568], ["Si", 0.6071, 0.9571, 0.3956], ["Si", 0.9728, 0.1636, 0.6937], ["N", 0.4798, 0.4929, 0.3964], ["Si", 0.1801, 0.5027, 0.8697], ["Si", 0.5525, 0.6554, 0.424], ["N", 0.2687, 0.301, 0.3541], ["H", 0.6464, 0.5864, 0.2033], ["H", 0.2165, 0.1716, 0.2388], ["H", 0.9734, 0.7849, 0.2065], ["H", 0.57, 0.9459, 0.1949], ["H", 0.8173, 0.478, 0.9316], ["H", 0.0746, 0.6642, 0.8699], ["H", 0.0581, 0.0343, 0.9165], ["H", 0.6276, 0.7302, 0.8567]]}, "definitions": "The barrier for holes is the channel's valence edge less the insulator's, and that for electrons is the insulator's conduction edge less the channel's. By our own rule, the glass's valence edge passes over one filled level for every 20 anions, which in oxides usually puts it 0.2 to 0.7 eV under the highest, and with nitrogen can put it further. Its conduction edge passes over up to as many empty levels that are spread over fewer than ten atoms.", "run_times": ["r²SCAN and HSE06 on the channel in our DFT code, 2 runs (3 to 12 atoms): 22 to 28 s each on 16 vCPUs (AMD EPYC, Intel Xeon).", "melt, quench and vibrations of the glass with PET-MAD, 6 runs (133 atoms): 1,193 to 2,616 s each on 4 vCPUs (AMD EPYC, Intel Xeon).", "r²SCAN relaxation of the glass in our DFT code, 4 runs (133 atoms): 79 to 290 s each on 16 vCPUs (AMD EPYC, Intel Xeon).", "levels of the glass in our DFT code, once with HSE06 and twice with dielectric-dependent PBE0, 4 runs (133 atoms): 159 to 554 s each on 16 vCPUs (AMD EPYC).", "r²SCAN relaxation of the glass in our DFT code, with no result, 2 runs: 426 to 489 s each on 16 vCPUs (AMD EPYC, Intel Xeon).", "melt and quench of the film with PET-MAD, 16 runs (160 atoms): 2,621 to 3,256 s each on 4 vCPUs (AMD EPYC).", "relaxation of the sheet on the film with PET-MAD and D3, 16 runs (196 atoms): 550 to 832 s each on 4 vCPUs (AMD EPYC).", "r²SCAN+rVV10 relaxation of the stack in our DFT code, 16 runs (196 atoms): 64 to 168 s each on 16 vCPUs (AMD EPYC, Intel Xeon)."]}